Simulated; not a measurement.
{"subject": "A step of wet etching: the Si–N bond of Si(NH₂)₂F–NHSiH₃, attacked in water by HF₂⁻, with 6 further water molecules", "context": "The cluster is a free molecule that stands for one site of silicon nitride, with no lattice to hold it. The etchant is met in buffered and dilute HF. Clusters and etchants are crossed systematically, so this needn't be a workable etch, and one step's rate isn't a film's etch rate.", "cluster_smiles": "N[Si:1](N)(F)[NH:2][SiH3]", "etchant_smiles": "[F-:3].F", "numbered_atoms": "1 is the centre, 2 leaves it, and 3 or an atom like it attacks. Protons on N, O, S and halogens are free to move, so the names are of the starting forms.", "total_charge": -1, "method": {"search": "A learned potential (OrbMol-v2), with a correction for the solvent that we fitted to DFT, searched at random for the complexes, intermediates and saddles, with protons passing directly or by way of the other molecules. It kept only paths on which the named etchant breaks the named bond, though a water may bind the centre too, and which leave the cluster's other bonds whole. So an attack by another of the molecules, on another bond or on a capping group may be faster. Most of that search ran on a quicker network that we taught to copy the potential, which then refined the lowest. All structures are closed shells, so no path by way of radicals, or of the solid's own electrons and holes, was searched.", "structures_and_vibrations": "B3LYP-D4 in PySCF, in a C-PCM continuum of water with SMD's radii (but at least 2 Å for metals), then converged the lowest candidates, followed each saddle downhill to both its ends by relaxations in short steps, and gave the vibrations, by differences of its forces. Its basis is def2-SVP on H to F, and def2-TZVP on heavier atoms without the main groups' f functions, with diffuse functions on N, chalcogens and halogens. Every structure, vibration and energy here is from DFT or beyond. ", "energies": "Final energies are single points by PySCF, in the def2-TZVPD basis with density fitting, in SMD's continuum of water at 25 °C, with SMD18's radii for Br and I and at least 2 Å for each metal. Elements past Kr have def2's scalar-relativistic core potentials, and there is no other relativity, no spin–orbit coupling and no counterpoise correction. The second continuum is C-PCM, with 1.2 times the van der Waals radii (1.32 Å for H, and at least 2.4 Å for metals) and no surface tensions. The values in a vacuum are on the same structures. There most ions with two or more negative charges don't bind their last electrons, which only the basis holds in. CCSD(T) is a composite estimate of its basis limit in a vacuum, with ωB97M-V's solvation energy added: Hartree–Fock in quadruple zeta, MP2's correlation extrapolated from triple and quadruple zeta (both by PySCF), and Psi4's DLPNO-CCSD(T) less its local MP2 in triple zeta, with its normal cut-offs, but for a tight one on pairs and looser ones on triples. The bases are jun-cc-pV(n+d)Z for H, B to F and Al to Cl, cc-pwCVnZ for the d block, and aug-cc-pwCVnZ less its highest diffuse shell for the heavier p block, with core potentials from Cu on. The d block's outer cores and the heavier p block's d shells are correlated, and other cores are frozen. On 14 small reactions of ours, the local approximation was 0.014 eV (0.6% of their mean size) from canonical CCSD(T) on average, and at most 0.04 eV (3%), and bound every complex a little too weakly.", "charges_and_bond_orders": "Charges, Wiberg's bond orders (both in intrinsic atomic orbitals) and frontier levels are ωB97M-V's in SMD. Atoms are numbered by their lines in that point's own structure, and angles are in degrees.", "free_energies": "A free energy adds to each method's energy the zero-point and thermal terms of a rigid rotor and harmonic oscillator, with Grimme's free-rotor entropy for soft modes, at 1 mol/L. Each state is the lowest arrangement that was found for it, with no symmetry number or entropy of conformers, so values are for one bond. Changes of conformer and of hydrogen bonds, the moves of protons away from an intermediate's centre or within the reactants' and products' complexes, and a metal's uptake of water are all taken to be fast.", "barriers_and_rates": "The barrier is the largest rise in free energy along the path, from the separate reactants, their complex, or any intermediate that is reached before that rise's top. B3LYP-D4, with estimated thermal terms, judges which minima off the path are so reached. But where such a minimum seemed deep enough to raise the barrier, and its way in lay within about 30 kJ/mol of that top, ωB97M-V at 25 °C settles it for all methods. Every method's barrier is along the path that is lowest by ωB97M-V, which needn't be its own lowest. Rates are Eyring's, with no tunnelling or recrossing. The continuum is that of pure water at 25 °C at every temperature, which is a rough stand-in for a hot or concentrated bath, and its own entropy is counted in the energy. Bringing molecules together costs a gas's entropy here, so a barrier from the separate reactants probably grows too fast with temperature, by roughly 15 kJ/mol in 100 K, and these rates give no reliable activation energy."}, "known_errors": "These calculations missed their check against measurements, in every method. On 31 measured rates of molecules in water, ωB97M-V's barriers are 13 kJ/mol (17%) off on average, which is over a hundredfold in rate. It orders 49 of 53 clearly different pairs of molecules' rates rightly, but its differences are about as far off as the measured ones are large. Against 19 etch rates of Si, Ge and their compounds, each taken as one site's barrier, it's 27 kJ/mol (30%) off, and orders only 16 of 21 clear pairs rightly, so it doesn't predict selectivities. Its 22 activation energies are 30 kJ/mol (51%) too low on average. No molecule tested an oxidation, fluoride's attack on Si, or any bond of Si or Ge but Si–O, and nothing tested HfO₂, ZrO₂, a low-k film or any III–V compound but AlN. For Si–N bonds, ωB97M-V's barriers are 38 kJ/mol (40%) too low on average against six etch rates of silicon nitride, and they wrongly make it faster than silica in dilute HF. In our own tests, three new searches in place of the one, with an earlier and less thorough way of following them up, moved 102 barriers by 4 kJ/mol (6%) on average, 13 of them by over 10, and by at most 26. Converging and vibrating the structures again in a triple-zeta basis on every atom moved 21 smaller cases' barriers by 1.2 kJ/mol (1.4%) on average, and by at most 4. The forces leave out the grid's response. Adding it, on a finer grid, moved 34 structures' free energies by 0.3 kJ/mol on average (0.4% of a typical barrier), and by at most 3.", "separate_reactants": {"about": "The zero of every level is the cluster alone at 1 mol/L, and the etchant together with its waters at 1 mol/L, each in the continuum.", "cluster": {"centre": "Si2", "centre's_charge": 1.85, "centre's_neighbours": [{"atoms": "Si2–N5", "group": "NH(Si), which leaves", "length_ang": 1.715, "bond_order": 0.76, "charge": -1.21, "hydrogen_bonds_accepted": 0}, {"atoms": "Si2–N1", "group": "NH₂", "length_ang": 1.704, "bond_order": 0.82, "charge": -1.06, "hydrogen_bonds_accepted": 0, "angle_from_the_leaving_atom": 121}, {"atoms": "Si2–N3", "group": "NH₂", "length_ang": 1.691, "bond_order": 0.86, "charge": -1.05, "hydrogen_bonds_accepted": 0, "angle_from_the_leaving_atom": 106}, {"atoms": "Si2–F4", "group": "F", "length_ang": 1.635, "bond_order": 0.59, "charge": -0.6, "hydrogen_bonds_accepted": 0, "angle_from_the_leaving_atom": 104}], "highest_filled_eV": -9.524, "lowest_empty_eV": 0.815}, "etchant_with_its_waters": {"molecules": "HF₂⁻ + 6 H₂O", "highest_filled_eV": -11.17}}, "mechanism": "associative: the centre takes a new group, and the bond breaks afterwards", "lowest_path_found": [{"point": "the reactants' complex", "molecules": "Si₂H₉N₃F⁺ + 2 F⁻ + 6 H₂O", "free_energy_at_25_C_kJ_per_mol": {"ωB97M-V": 28.7, "PBE0-D3(BJ)": 20.4, "r²SCAN-D4": 20.7, "LC-ωPBE-D3(BJ)": 23.4, "ωB97M-V in C-PCM": 38.4}, "energy_without_thermal_terms_by_ωB97M-V_kJ_per_mol": -36.2, "centre": "Si2", "centre's_charge": 1.89, "centre's_neighbours": [{"atoms": "Si2–N5", "group": "NH(Si), which leaves", "length_ang": 1.687, "bond_order": 0.85, "charge": -1.2, "hydrogen_bonds_accepted": 0}, {"atoms": "Si2–N1", "group": "NH₃", "length_ang": 1.782, "bond_order": 0.61, "charge": -0.85, "hydrogen_bonds_accepted": 0, "angle_from_the_leaving_atom": 113}, {"atoms": "Si2–N3", "group": "NH₂", "length_ang": 1.687, "bond_order": 0.88, "charge": -1.03, "hydrogen_bonds_accepted": 1, "angle_from_the_leaving_atom": 112}, {"atoms": "Si2–F4", "group": "F", "length_ang": 1.615, "bond_order": 0.63, "charge": -0.58, "hydrogen_bonds_accepted": 0, "angle_from_the_leaving_atom": 108}]}, {"point": "saddle 1", "what": "Between the two ends of its descents, Si2–F7 forms.", "unstable_mode_per_cm": "71i", "that_mode_mostly_changes": ["Si2–F7"], "free_energy_at_25_C_kJ_per_mol": {"ωB97M-V": 40.3, "PBE0-D3(BJ)": 39.0, "r²SCAN-D4": 36.6, "LC-ωPBE-D3(BJ)": 35.9, "ωB97M-V in C-PCM": 55.1}, "energy_without_thermal_terms_by_ωB97M-V_kJ_per_mol": -24.7, "centre": "Si2", "centre's_charge": 1.9, "centre's_neighbours": [{"atoms": "Si2–N5", "group": "NH(Si), which leaves", "length_ang": 1.69, "bond_order": 0.83, "charge": -1.2, "hydrogen_bonds_accepted": 0}, {"atoms": "Si2–N1", "group": "NH₃", "length_ang": 1.796, "bond_order": 0.59, "charge": -0.82, "hydrogen_bonds_accepted": 0, "angle_from_the_leaving_atom": 111}, {"atoms": "Si2–N3", "group": "NH₂", "length_ang": 1.697, "bond_order": 0.84, "charge": -1.03, "hydrogen_bonds_accepted": 1, "angle_from_the_leaving_atom": 121}, {"atoms": "Si2–F4", "group": "F", "length_ang": 1.616, "bond_order": 0.63, "charge": -0.58, "hydrogen_bonds_accepted": 0, "angle_from_the_leaving_atom": 106}, {"atoms": "Si2–F7", "group": "F", "length_ang": 2.813, "bond_order": 0.05, "charge": -0.71, "hydrogen_bonds_accepted": 3, "angle_from_the_leaving_atom": 81}]}, {"point": "intermediate 1", "what": "an adduct", "molecules": "Si₂H₉N₃F₂ + F⁻ + 6 H₂O", "free_energy_at_25_C_kJ_per_mol": {"ωB97M-V": -29.4, "PBE0-D3(BJ)": -27.4, "r²SCAN-D4": -33.6, "LC-ωPBE-D3(BJ)": -28.4, "ωB97M-V in C-PCM": -19.0}, "energy_without_thermal_terms_by_ωB97M-V_kJ_per_mol": -109.9, "centre": "Si2", "centre's_charge": 1.85, "centre's_neighbours": [{"atoms": "Si2–N5", "group": "NH(Si), which leaves", "length_ang": 1.724, "bond_order": 0.79, "charge": -1.18, "hydrogen_bonds_accepted": 0}, {"atoms": "Si2–N1", "group": "NH₃", "length_ang": 1.857, "bond_order": 0.53, "charge": -0.8, "hydrogen_bonds_accepted": 0, "angle_from_the_leaving_atom": 115}, {"atoms": "Si2–N3", "group": "NH₂", "length_ang": 1.728, "bond_order": 0.8, "charge": -1.01, "hydrogen_bonds_accepted": 1, "angle_from_the_leaving_atom": 131}, {"atoms": "Si2–F4", "group": "F", "length_ang": 1.72, "bond_order": 0.47, "charge": -0.65, "hydrogen_bonds_accepted": 0, "angle_from_the_leaving_atom": 91}, {"atoms": "Si2–F7", "group": "F", "length_ang": 1.754, "bond_order": 0.44, "charge": -0.61, "hydrogen_bonds_accepted": 2, "angle_from_the_leaving_atom": 91}]}, {"point": "saddle 2", "what": "Between the two ends of its descents, Si2–O13 forms.", "unstable_mode_per_cm": "112i", "that_mode_mostly_changes": ["Si2–O13"], "free_energy_at_25_C_kJ_per_mol": {"ωB97M-V": 17.1, "PBE0-D3(BJ)": 23.8, "r²SCAN-D4": 15.3, "LC-ωPBE-D3(BJ)": 17.1, "ωB97M-V in C-PCM": 21.7}, "energy_without_thermal_terms_by_ωB97M-V_kJ_per_mol": -38.6, "centre": "Si2", "centre's_charge": 1.84, "centre's_neighbours": [{"atoms": "Si2–N5", "group": "NH(Si), which leaves", "length_ang": 1.758, "bond_order": 0.69, "charge": -1.21, "hydrogen_bonds_accepted": 0}, {"atoms": "Si2–N1", "group": "NH₃", "length_ang": 1.938, "bond_order": 0.48, "charge": -0.76, "hydrogen_bonds_accepted": 0, "angle_from_the_leaving_atom": 96}, {"atoms": "Si2–N3", "group": "NH₂", "length_ang": 1.794, "bond_order": 0.68, "charge": -0.98, "hydrogen_bonds_accepted": 1, "angle_from_the_leaving_atom": 107}, {"atoms": "Si2–F4", "group": "F", "length_ang": 1.708, "bond_order": 0.49, "charge": -0.61, "hydrogen_bonds_accepted": 1, "angle_from_the_leaving_atom": 97}, {"atoms": "Si2–F8", "group": "F", "length_ang": 1.692, "bond_order": 0.51, "charge": -0.63, "hydrogen_bonds_accepted": 0, "angle_from_the_leaving_atom": 95}, {"atoms": "Si2–O13", "group": "OH₂", "length_ang": 2.39, "bond_order": 0.19, "charge": -0.77, "hydrogen_bonds_accepted": 0, "angle_from_the_leaving_atom": 170}], "other_imaginary_modes_counted_as_real_per_cm": ["31i", "6i"]}, {"point": "intermediate 2", "what": "an adduct", "molecules": "Si₂H₁₁N₃OF₂ + F⁻ + 5 H₂O", "free_energy_at_25_C_kJ_per_mol": {"ωB97M-V": 12.3, "PBE0-D3(BJ)": 16.5, "r²SCAN-D4": 7.1, "LC-ωPBE-D3(BJ)": 8.1, "ωB97M-V in C-PCM": 24.9}, "energy_without_thermal_terms_by_ωB97M-V_kJ_per_mol": -56.2, "centre": "Si2", "centre's_charge": 1.8, "centre's_neighbours": [{"atoms": "Si2–N5", "group": "NH(Si), which leaves", "length_ang": 1.822, "bond_order": 0.62, "charge": -1.16, "hydrogen_bonds_accepted": 1}, {"atoms": "Si2–N1", "group": "NH₃", "length_ang": 1.969, "bond_order": 0.46, "charge": -0.75, "hydrogen_bonds_accepted": 0, "angle_from_the_leaving_atom": 90}, {"atoms": "Si2–N3", "group": "NH₂", "length_ang": 1.812, "bond_order": 0.65, "charge": -0.98, "hydrogen_bonds_accepted": 1, "angle_from_the_leaving_atom": 100}, {"atoms": "Si2–F4", "group": "F", "length_ang": 1.713, "bond_order": 0.49, "charge": -0.62, "hydrogen_bonds_accepted": 1, "angle_from_the_leaving_atom": 93}, {"atoms": "Si2–F8", "group": "F", "length_ang": 1.724, "bond_order": 0.47, "charge": -0.61, "hydrogen_bonds_accepted": 1, "angle_from_the_leaving_atom": 93}, {"atoms": "Si2–O13", "group": "OH₂", "length_ang": 1.946, "bond_order": 0.4, "charge": -0.71, "hydrogen_bonds_accepted": 0, "angle_from_the_leaving_atom": 172}]}, {"point": "saddle 3", "what": "Between the two ends of its descents, H26 moves from O10 to N3 and H32 moves from O13 to O10.", "unstable_mode_per_cm": "1037i", "that_mode_mostly_changes": ["N3–H26", "O10–H26"], "free_energy_at_25_C_kJ_per_mol": {"ωB97M-V": 18.1, "PBE0-D3(BJ)": 16.0, "r²SCAN-D4": 3.9, "LC-ωPBE-D3(BJ)": 8.8, "ωB97M-V in C-PCM": 32.1}, "energy_without_thermal_terms_by_ωB97M-V_kJ_per_mol": -45.8, "centre": "Si2", "centre's_charge": 1.81, "centre's_neighbours": [{"atoms": "Si2–N5", "group": "NH(Si), which leaves", "length_ang": 1.815, "bond_order": 0.63, "charge": -1.16, "hydrogen_bonds_accepted": 1}, {"atoms": "Si2–N1", "group": "NH₃", "length_ang": 1.957, "bond_order": 0.47, "charge": -0.75, "hydrogen_bonds_accepted": 0, "angle_from_the_leaving_atom": 91}, {"atoms": "Si2–N3", "group": "NH₂", "length_ang": 1.852, "bond_order": 0.58, "charge": -0.89, "hydrogen_bonds_accepted": 1, "angle_from_the_leaving_atom": 98}, {"atoms": "Si2–F4", "group": "F", "length_ang": 1.71, "bond_order": 0.49, "charge": -0.62, "hydrogen_bonds_accepted": 1, "angle_from_the_leaving_atom": 92}, {"atoms": "Si2–F8", "group": "F", "length_ang": 1.722, "bond_order": 0.47, "charge": -0.61, "hydrogen_bonds_accepted": 1, "angle_from_the_leaving_atom": 92}, {"atoms": "Si2–O13", "group": "OH₂", "length_ang": 1.898, "bond_order": 0.43, "charge": -0.73, "hydrogen_bonds_accepted": 0, "angle_from_the_leaving_atom": 175}], "other_changing_bonds": [{"atoms": "N3–H26", "length_ang": 1.32, "bond_order": 0.42}, {"atoms": "O10–H26", "length_ang": 1.198, "bond_order": 0.45}]}, {"point": "intermediate 3", "what": "an adduct", "molecules": "Si₂H₁₁N₃OF₂ + F⁻ + 5 H₂O", "free_energy_at_25_C_kJ_per_mol": {"ωB97M-V": -44.9, "PBE0-D3(BJ)": -37.7, "r²SCAN-D4": -47.6, "LC-ωPBE-D3(BJ)": -47.6, "ωB97M-V in C-PCM": -33.9}, "energy_without_thermal_terms_by_ωB97M-V_kJ_per_mol": -130.7, "centre": "Si2", "centre's_charge": 1.82, "centre's_neighbours": [{"atoms": "Si2–N5", "group": "NH(Si), which leaves", "length_ang": 1.81, "bond_order": 0.64, "charge": -1.16, "hydrogen_bonds_accepted": 1}, {"atoms": "Si2–N1", "group": "NH₃", "length_ang": 1.979, "bond_order": 0.43, "charge": -0.76, "hydrogen_bonds_accepted": 0, "angle_from_the_leaving_atom": 94}, {"atoms": "Si2–N3", "group": "NH₃", "length_ang": 1.993, "bond_order": 0.44, "charge": -0.76, "hydrogen_bonds_accepted": 0, "angle_from_the_leaving_atom": 178}, {"atoms": "Si2–F4", "group": "F", "length_ang": 1.732, "bond_order": 0.48, "charge": -0.62, "hydrogen_bonds_accepted": 1, "angle_from_the_leaving_atom": 96}, {"atoms": "Si2–F8", "group": "F", "length_ang": 1.717, "bond_order": 0.49, "charge": -0.66, "hydrogen_bonds_accepted": 0, "angle_from_the_leaving_atom": 92}, {"atoms": "Si2–O13", "group": "OH", "length_ang": 1.731, "bond_order": 0.59, "charge": -0.9, "hydrogen_bonds_accepted": 1, "angle_from_the_leaving_atom": 91}]}, {"point": "saddle 4", "what": "Between the two ends of its descents, H16 moves from N1 to O10 and H27 moves from O10 to N5.", "unstable_mode_per_cm": "974i", "that_mode_mostly_changes": ["O10–H16", "N1–H16"], "free_energy_at_25_C_kJ_per_mol": {"ωB97M-V": -7.3, "PBE0-D3(BJ)": -8.2, "r²SCAN-D4": -19.5, "LC-ωPBE-D3(BJ)": -18.0, "ωB97M-V in C-PCM": 11.6}, "energy_without_thermal_terms_by_ωB97M-V_kJ_per_mol": -80.1, "centre": "Si2", "centre's_charge": 1.84, "centre's_neighbours": [{"atoms": "Si2–N5", "group": "NH₂(Si), which leaves", "length_ang": 1.945, "bond_order": 0.46, "charge": -0.94, "hydrogen_bonds_accepted": 0}, {"atoms": "Si2–N1", "group": "NH₃", "length_ang": 1.869, "bond_order": 0.55, "charge": -0.87, "hydrogen_bonds_accepted": 0, "angle_from_the_leaving_atom": 93}, {"atoms": "Si2–N3", "group": "NH₃", "length_ang": 1.947, "bond_order": 0.47, "charge": -0.76, "hydrogen_bonds_accepted": 0, "angle_from_the_leaving_atom": 174}, {"atoms": "Si2–F4", "group": "F", "length_ang": 1.728, "bond_order": 0.48, "charge": -0.62, "hydrogen_bonds_accepted": 1, "angle_from_the_leaving_atom": 88}, {"atoms": "Si2–F8", "group": "F", "length_ang": 1.711, "bond_order": 0.5, "charge": -0.65, "hydrogen_bonds_accepted": 0, "angle_from_the_leaving_atom": 89}, {"atoms": "Si2–O13", "group": "OH", "length_ang": 1.728, "bond_order": 0.59, "charge": -0.91, "hydrogen_bonds_accepted": 1, "angle_from_the_leaving_atom": 89}], "other_changing_bonds": [{"atoms": "N1–H16", "length_ang": 1.253, "bond_order": 0.48}, {"atoms": "O10–H16", "length_ang": 1.262, "bond_order": 0.39}, {"atoms": "O10–H27", "length_ang": 1.785, "bond_order": 0.1}]}, {"point": "intermediate 4", "what": "an adduct", "molecules": "Si₂H₁₁N₃OF₂ + F⁻ + 5 H₂O", "free_energy_at_25_C_kJ_per_mol": {"ωB97M-V": -19.9, "PBE0-D3(BJ)": -14.2, "r²SCAN-D4": -22.3, "LC-ωPBE-D3(BJ)": -24.6, "ωB97M-V in C-PCM": -4.1}, "energy_without_thermal_terms_by_ωB97M-V_kJ_per_mol": -102.4, "centre": "Si2", "centre's_charge": 1.83, "centre's_neighbours": [{"atoms": "Si2–N5", "group": "NH₂(Si), which leaves", "length_ang": 2.013, "bond_order": 0.41, "charge": -0.94, "hydrogen_bonds_accepted": 0}, {"atoms": "Si2–N1", "group": "NH₃", "length_ang": 1.956, "bond_order": 0.44, "charge": -0.76, "hydrogen_bonds_accepted": 0, "angle_from_the_leaving_atom": 90}, {"atoms": "Si2–N3", "group": "NH₂", "length_ang": 1.818, "bond_order": 0.65, "charge": -0.99, "hydrogen_bonds_accepted": 1, "angle_from_the_leaving_atom": 88}, {"atoms": "Si2–F4", "group": "F", "length_ang": 1.709, "bond_order": 0.5, "charge": -0.65, "hydrogen_bonds_accepted": 0, "angle_from_the_leaving_atom": 178}, {"atoms": "Si2–F8", "group": "F", "length_ang": 1.72, "bond_order": 0.49, "charge": -0.63, "hydrogen_bonds_accepted": 0, "angle_from_the_leaving_atom": 89}, {"atoms": "Si2–O13", "group": "OH", "length_ang": 1.757, "bond_order": 0.58, "charge": -0.91, "hydrogen_bonds_accepted": 1, "angle_from_the_leaving_atom": 88}]}, {"point": "saddle 5", "what": "Between the two ends of its descents, Si2–N5 breaks.", "unstable_mode_per_cm": "114i", "that_mode_mostly_changes": ["Si2–N5"], "free_energy_at_25_C_kJ_per_mol": {"ωB97M-V": -1.7, "PBE0-D3(BJ)": 5.3, "r²SCAN-D4": -4.6, "LC-ωPBE-D3(BJ)": 0.2, "ωB97M-V in C-PCM": 10.9}, "energy_without_thermal_terms_by_ωB97M-V_kJ_per_mol": -78.1, "centre": "Si2", "centre's_charge": 1.89, "centre's_neighbours": [{"atoms": "Si2–N5", "group": "NH₂(Si), which leaves", "length_ang": 2.691, "bond_order": 0.12, "charge": -1.0, "hydrogen_bonds_accepted": 0}, {"atoms": "Si2–N1", "group": "NH₃", "length_ang": 1.944, "bond_order": 0.45, "charge": -0.77, "hydrogen_bonds_accepted": 0, "angle_from_the_leaving_atom": 91}, {"atoms": "Si2–N3", "group": "NH₂", "length_ang": 1.776, "bond_order": 0.7, "charge": -1.0, "hydrogen_bonds_accepted": 1, "angle_from_the_leaving_atom": 81}, {"atoms": "Si2–F4", "group": "F", "length_ang": 1.666, "bond_order": 0.55, "charge": -0.63, "hydrogen_bonds_accepted": 0, "angle_from_the_leaving_atom": 176}, {"atoms": "Si2–F8", "group": "F", "length_ang": 1.694, "bond_order": 0.52, "charge": -0.63, "hydrogen_bonds_accepted": 0, "angle_from_the_leaving_atom": 82}, {"atoms": "Si2–O13", "group": "OH", "length_ang": 1.696, "bond_order": 0.69, "charge": -0.92, "hydrogen_bonds_accepted": 0, "angle_from_the_leaving_atom": 77}]}, {"point": "the products' complex", "molecules": "SiH₆N₂OF₂ + SiH₅N + F⁻ + 5 H₂O", "free_energy_at_25_C_kJ_per_mol": {"ωB97M-V": -59.1, "PBE0-D3(BJ)": -58.1, "r²SCAN-D4": -62.6, "LC-ωPBE-D3(BJ)": -60.3, "ωB97M-V in C-PCM": -53.0}, "energy_without_thermal_terms_by_ωB97M-V_kJ_per_mol": -128.6, "centre": "Si2", "centre's_charge": 1.9, "centre's_neighbours": [{"atoms": "Si2–N5", "group": "NH₂(Si), which leaves", "length_ang": 3.914, "bond_order": 0, "charge": -1.01, "hydrogen_bonds_accepted": 1}, {"atoms": "Si2–N1", "group": "NH₃", "length_ang": 1.946, "bond_order": 0.45, "charge": -0.78, "hydrogen_bonds_accepted": 0}, {"atoms": "Si2–N3", "group": "NH₂", "length_ang": 1.707, "bond_order": 0.82, "charge": -1.05, "hydrogen_bonds_accepted": 1}, {"atoms": "Si2–F4", "group": "F", "length_ang": 1.651, "bond_order": 0.57, "charge": -0.61, "hydrogen_bonds_accepted": 0}, {"atoms": "Si2–F8", "group": "F", "length_ang": 1.704, "bond_order": 0.51, "charge": -0.65, "hydrogen_bonds_accepted": 0}, {"atoms": "Si2–O13", "group": "OH", "length_ang": 1.678, "bond_order": 0.68, "charge": -0.88, "hydrogen_bonds_accepted": 1}]}], "another_path": {"mechanism": "associative: the centre takes a new group, and the bond breaks afterwards", "points": ["the reactants' complex", "saddle 1", "intermediate 1", {"point": "saddle 6", "what": "Between the two ends of its descents, H23 moves from O11 to F7 and H28 moves from N1 to O11.", "unstable_mode_per_cm": "662i", "that_mode_mostly_changes": ["N1–H28", "F7–H23", "O11–H28", "O11–H23"], "free_energy_at_25_C_kJ_per_mol": {"ωB97M-V": 10.6, "PBE0-D3(BJ)": 3.8, "r²SCAN-D4": -1.4, "LC-ωPBE-D3(BJ)": 4.5, "ωB97M-V in C-PCM": 15.2}, "energy_without_thermal_terms_by_ωB97M-V_kJ_per_mol": -45.2, "note": "By ωB97M-V, with the thermal terms, it lies under a neighbouring minimum, and so is no barrier from that side.", "centre": "Si2", "centre's_charge": 1.84, "centre's_neighbours": [{"atoms": "Si2–N5", "group": "NH(Si), which leaves", "length_ang": 1.734, "bond_order": 0.74, "charge": -1.18, "hydrogen_bonds_accepted": 0}, {"atoms": "Si2–N1", "group": "NH₂", "length_ang": 1.79, "bond_order": 0.65, "charge": -0.94, "hydrogen_bonds_accepted": 1, "angle_from_the_leaving_atom": 116}, {"atoms": "Si2–N3", "group": "NH₂", "length_ang": 1.749, "bond_order": 0.74, "charge": -1.0, "hydrogen_bonds_accepted": 1, "angle_from_the_leaving_atom": 120}, {"atoms": "Si2–F4", "group": "F", "length_ang": 1.741, "bond_order": 0.45, "charge": -0.65, "hydrogen_bonds_accepted": 0, "angle_from_the_leaving_atom": 90}, {"atoms": "Si2–F8", "group": "F", "length_ang": 1.754, "bond_order": 0.44, "charge": -0.64, "hydrogen_bonds_accepted": 1, "angle_from_the_leaving_atom": 92}], "other_changing_bonds": [{"atoms": "N1–H28", "length_ang": 1.426, "bond_order": 0.32}, {"atoms": "F7–H23", "length_ang": 1.164, "bond_order": 0.38}, {"atoms": "O11–H23", "length_ang": 1.185, "bond_order": 0.45}, {"atoms": "O11–H28", "length_ang": 1.122, "bond_order": 0.53}]}, {"point": "intermediate 5", "what": "an adduct", "molecules": "Si₂H₈N₃F₂⁻ + HF + 6 H₂O", "free_energy_at_25_C_kJ_per_mol": {"ωB97M-V": 18.1, "PBE0-D3(BJ)": 16.0, "r²SCAN-D4": 13.4, "LC-ωPBE-D3(BJ)": 15.3, "ωB97M-V in C-PCM": 27.2}, "energy_without_thermal_terms_by_ωB97M-V_kJ_per_mol": -49.8, "centre": "Si2", "centre's_charge": 1.82, "centre's_neighbours": [{"atoms": "Si2–N5", "group": "NH(Si), which leaves", "length_ang": 1.765, "bond_order": 0.69, "charge": -1.15, "hydrogen_bonds_accepted": 1}, {"atoms": "Si2–N1", "group": "NH₂", "length_ang": 1.759, "bond_order": 0.73, "charge": -0.99, "hydrogen_bonds_accepted": 1, "angle_from_the_leaving_atom": 121}, {"atoms": "Si2–N3", "group": "NH₂", "length_ang": 1.751, "bond_order": 0.73, "charge": -1.01, "hydrogen_bonds_accepted": 1, "angle_from_the_leaving_atom": 116}, {"atoms": "Si2–F4", "group": "F", "length_ang": 1.752, "bond_order": 0.45, "charge": -0.63, "hydrogen_bonds_accepted": 1, "angle_from_the_leaving_atom": 91}, {"atoms": "Si2–F8", "group": "F", "length_ang": 1.763, "bond_order": 0.43, "charge": -0.63, "hydrogen_bonds_accepted": 1, "angle_from_the_leaving_atom": 89}]}, {"point": "saddle 7", "what": "Between the two ends of its descents, H28 moves from O11 to N5.", "unstable_mode_per_cm": "895i", "that_mode_mostly_changes": ["N5–H28", "O11–H28"], "free_energy_at_25_C_kJ_per_mol": {"ωB97M-V": 28.2, "PBE0-D3(BJ)": 19.2, "r²SCAN-D4": 13.1, "LC-ωPBE-D3(BJ)": 21.5, "ωB97M-V in C-PCM": 37.4}, "energy_without_thermal_terms_by_ωB97M-V_kJ_per_mol": -39.5, "centre": "Si2", "centre's_charge": 1.84, "centre's_neighbours": [{"atoms": "Si2–N5", "group": "NH(Si), which leaves", "length_ang": 1.813, "bond_order": 0.61, "charge": -1.07, "hydrogen_bonds_accepted": 1}, {"atoms": "Si2–N1", "group": "NH₂", "length_ang": 1.746, "bond_order": 0.76, "charge": -1.0, "hydrogen_bonds_accepted": 1, "angle_from_the_leaving_atom": 119}, {"atoms": "Si2–N3", "group": "NH₂", "length_ang": 1.746, "bond_order": 0.75, "charge": -1.01, "hydrogen_bonds_accepted": 1, "angle_from_the_leaving_atom": 114}, {"atoms": "Si2–F4", "group": "F", "length_ang": 1.747, "bond_order": 0.45, "charge": -0.64, "hydrogen_bonds_accepted": 1, "angle_from_the_leaving_atom": 89}, {"atoms": "Si2–F8", "group": "F", "length_ang": 1.733, "bond_order": 0.46, "charge": -0.65, "hydrogen_bonds_accepted": 0, "angle_from_the_leaving_atom": 88}], "other_changing_bonds": [{"atoms": "N5–H28", "length_ang": 1.343, "bond_order": 0.38}, {"atoms": "O11–H28", "length_ang": 1.183, "bond_order": 0.46}]}, {"point": "intermediate 6", "what": "an adduct", "molecules": "Si₂H₉N₃F₂ + F⁻ + 6 H₂O", "free_energy_at_25_C_kJ_per_mol": {"ωB97M-V": 0.9, "PBE0-D3(BJ)": 2.9, "r²SCAN-D4": -0.8, "LC-ωPBE-D3(BJ)": -0.5, "ωB97M-V in C-PCM": 14.6}, "energy_without_thermal_terms_by_ωB97M-V_kJ_per_mol": -74.2, "centre": "Si2", "centre's_charge": 1.84, "centre's_neighbours": [{"atoms": "Si2–N5", "group": "NH₂(Si), which leaves", "length_ang": 1.868, "bond_order": 0.53, "charge": -0.96, "hydrogen_bonds_accepted": 0}, {"atoms": "Si2–N1", "group": "NH₂", "length_ang": 1.728, "bond_order": 0.8, "charge": -1.01, "hydrogen_bonds_accepted": 1, "angle_from_the_leaving_atom": 114}, {"atoms": "Si2–N3", "group": "NH₂", "length_ang": 1.737, "bond_order": 0.78, "charge": -1.0, "hydrogen_bonds_accepted": 1, "angle_from_the_leaving_atom": 114}, {"atoms": "Si2–F4", "group": "F", "length_ang": 1.731, "bond_order": 0.46, "charge": -0.63, "hydrogen_bonds_accepted": 1, "angle_from_the_leaving_atom": 88}, {"atoms": "Si2–F8", "group": "F", "length_ang": 1.723, "bond_order": 0.47, "charge": -0.64, "hydrogen_bonds_accepted": 0, "angle_from_the_leaving_atom": 88}]}, {"point": "saddle 8", "what": "Between the two ends of its descents, Si2–N5 breaks.", "unstable_mode_per_cm": "47i", "that_mode_mostly_changes": ["Si2–N5"], "free_energy_at_25_C_kJ_per_mol": {"ωB97M-V": 15.5, "PBE0-D3(BJ)": 19.2, "r²SCAN-D4": 14.2, "LC-ωPBE-D3(BJ)": 20.6, "ωB97M-V in C-PCM": 25.2}, "energy_without_thermal_terms_by_ωB97M-V_kJ_per_mol": -45.7, "centre": "Si2", "centre's_charge": 1.93, "centre's_neighbours": [{"atoms": "Si2–N5", "group": "NH₂(Si), which leaves", "length_ang": 2.889, "bond_order": 0.08, "charge": -1.02, "hydrogen_bonds_accepted": 0}, {"atoms": "Si2–N1", "group": "NH₂", "length_ang": 1.699, "bond_order": 0.82, "charge": -1.03, "hydrogen_bonds_accepted": 1, "angle_from_the_leaving_atom": 80}, {"atoms": "Si2–N3", "group": "NH₂", "length_ang": 1.697, "bond_order": 0.82, "charge": -1.03, "hydrogen_bonds_accepted": 1, "angle_from_the_leaving_atom": 80}, {"atoms": "Si2–F4", "group": "F", "length_ang": 1.632, "bond_order": 0.59, "charge": -0.58, "hydrogen_bonds_accepted": 1, "angle_from_the_leaving_atom": 175}, {"atoms": "Si2–F8", "group": "F", "length_ang": 1.612, "bond_order": 0.62, "charge": -0.57, "hydrogen_bonds_accepted": 0, "angle_from_the_leaving_atom": 75}]}, "the products' complex"]}, "other_minima": [{"point": "intermediate 7", "what": "an adduct", "molecules": "Si₂H₁₀N₃F₃ + OH⁻ + 5 H₂O", "free_energy_at_25_C_kJ_per_mol": {"ωB97M-V": -40.1, "PBE0-D3(BJ)": -36.5, "r²SCAN-D4": -50.1, "LC-ωPBE-D3(BJ)": -42.1, "ωB97M-V in C-PCM": -31.8}, "energy_without_thermal_terms_by_ωB97M-V_kJ_per_mol": -119.4, "centre": "Si2", "centre's_charge": 1.88, "centre's_neighbours": [{"atoms": "Si2–N5", "group": "NH(Si), which leaves", "length_ang": 1.805, "bond_order": 0.62, "charge": -1.18, "hydrogen_bonds_accepted": 1}, {"atoms": "Si2–N1", "group": "NH₃", "length_ang": 1.937, "bond_order": 0.46, "charge": -0.75, "hydrogen_bonds_accepted": 0, "angle_from_the_leaving_atom": 92}, {"atoms": "Si2–N3", "group": "NH₃", "length_ang": 1.939, "bond_order": 0.46, "charge": -0.76, "hydrogen_bonds_accepted": 0, "angle_from_the_leaving_atom": 93}, {"atoms": "Si2–F4", "group": "F", "length_ang": 1.707, "bond_order": 0.49, "charge": -0.64, "hydrogen_bonds_accepted": 0, "angle_from_the_leaving_atom": 90}, {"atoms": "Si2–F7", "group": "F", "length_ang": 1.715, "bond_order": 0.48, "charge": -0.62, "hydrogen_bonds_accepted": 1, "angle_from_the_leaving_atom": 93}, {"atoms": "Si2–F8", "group": "F", "length_ang": 1.714, "bond_order": 0.5, "charge": -0.65, "hydrogen_bonds_accepted": 0, "angle_from_the_leaving_atom": 179}]}], "ways_into_side_wells": [{"from": "intermediate 1", "to": "an adduct", "point": "saddle 9", "what": "Between the two ends of its descents, Si2–F8 forms.", "unstable_mode_per_cm": "107i", "that_mode_mostly_changes": ["Si2–F8"], "free_energy_at_25_C_kJ_per_mol": {"ωB97M-V": 9.5, "PBE0-D3(BJ)": 21.6, "r²SCAN-D4": 10.2, "LC-ωPBE-D3(BJ)": 12.2, "ωB97M-V in C-PCM": 32.1}, "energy_without_thermal_terms_by_ωB97M-V_kJ_per_mol": -50.0, "centre": "Si2", "centre's_charge": 1.84, "centre's_neighbours": [{"atoms": "Si2–N5", "group": "NH(Si), which leaves", "length_ang": 1.752, "bond_order": 0.72, "charge": -1.18, "hydrogen_bonds_accepted": 0}, {"atoms": "Si2–N1", "group": "NH₂", "length_ang": 1.763, "bond_order": 0.7, "charge": -1.01, "hydrogen_bonds_accepted": 1, "angle_from_the_leaving_atom": 104}, {"atoms": "Si2–N3", "group": "NH₃", "length_ang": 1.943, "bond_order": 0.46, "charge": -0.76, "hydrogen_bonds_accepted": 0, "angle_from_the_leaving_atom": 91}, {"atoms": "Si2–F4", "group": "F", "length_ang": 1.709, "bond_order": 0.5, "charge": -0.59, "hydrogen_bonds_accepted": 1, "angle_from_the_leaving_atom": 90}, {"atoms": "Si2–F7", "group": "F", "length_ang": 1.695, "bond_order": 0.52, "charge": -0.6, "hydrogen_bonds_accepted": 1, "angle_from_the_leaving_atom": 160}, {"atoms": "Si2–F8", "group": "F", "length_ang": 2.448, "bond_order": 0.14, "charge": -0.64, "hydrogen_bonds_accepted": 3, "angle_from_the_leaving_atom": 83}], "other_imaginary_modes_counted_as_real_per_cm": ["12i"]}, {"from": "an adduct", "to": "intermediate 7", "point": "saddle 10", "what": "Between the two ends of its descents, H17 moves from O14 to N3.", "unstable_mode_per_cm": "666i", "that_mode_mostly_changes": ["N3–H17", "O14–H17"], "free_energy_at_25_C_kJ_per_mol": {"ωB97M-V": -17.9, "PBE0-D3(BJ)": -15.6, "r²SCAN-D4": -27.9, "LC-ωPBE-D3(BJ)": -19.3, "ωB97M-V in C-PCM": -11.7}, "energy_without_thermal_terms_by_ωB97M-V_kJ_per_mol": -82.2, "centre": "Si2", "centre's_charge": 1.86, "centre's_neighbours": [{"atoms": "Si2–N5", "group": "NH(Si), which leaves", "length_ang": 1.827, "bond_order": 0.59, "charge": -1.17, "hydrogen_bonds_accepted": 1}, {"atoms": "Si2–N1", "group": "NH₃", "length_ang": 1.985, "bond_order": 0.43, "charge": -0.75, "hydrogen_bonds_accepted": 0, "angle_from_the_leaving_atom": 90}, {"atoms": "Si2–N3", "group": "NH₂", "length_ang": 1.845, "bond_order": 0.59, "charge": -0.91, "hydrogen_bonds_accepted": 1, "angle_from_the_leaving_atom": 94}, {"atoms": "Si2–F4", "group": "F", "length_ang": 1.727, "bond_order": 0.47, "charge": -0.65, "hydrogen_bonds_accepted": 0, "angle_from_the_leaving_atom": 91}, {"atoms": "Si2–F7", "group": "F", "length_ang": 1.737, "bond_order": 0.46, "charge": -0.62, "hydrogen_bonds_accepted": 1, "angle_from_the_leaving_atom": 92}, {"atoms": "Si2–F8", "group": "F", "length_ang": 1.727, "bond_order": 0.49, "charge": -0.66, "hydrogen_bonds_accepted": 0, "angle_from_the_leaving_atom": 175}], "other_changing_bonds": [{"atoms": "N3–H17", "length_ang": 1.376, "bond_order": 0.37}, {"atoms": "O14–H17", "length_ang": 1.154, "bond_order": 0.49}]}], "net_reaction": {"about": "That bond's reaction with the neutral reagent, between separate molecules in the continuum with no explicit water, each at 1 mol/L but for water, which is pure. Against eight measured equilibria, ωB97M-V's net reactions are 28 kJ/mol (109%) too favourable for the four in which HF replaces a borate's OH, and 6 (47%) off on average for the rest. Against the NBS tables (Wagman et al., J. Phys. Chem. Ref. Data 11, Suppl. 2, 1982), ωB97M-V in SMD hydrates a lone HF 14 kJ/mol (43%) too weakly, and a water 4 kJ/mol (16%) too strongly, which by itself makes the side with HF too high.", "smiles": "F + N[Si](N)(F)N[SiH3] >> N[SiH3] + N[Si](N)(F)F", "free_energy_at_25_C_kJ_per_mol": {"ωB97M-V": -77.1, "PBE0-D3(BJ)": -72.6, "r²SCAN-D4": -81.5, "LC-ωPBE-D3(BJ)": -72.2, "CCSD(T)": -76.4, "ωB97M-V in C-PCM": -78.3}, "energy_without_thermal_terms_by_ωB97M-V_kJ_per_mol": -70.9}, "other_saddles_or_held_points": {"about": "These are the structures' own B3LYP-D4 energies, with no thermal terms, above the reactants' complex. None is on the paths above.", "list": [{"between": ["an adduct", "an adduct"], "is_a_saddle": true, "energy_kJ_per_mol": -0.7, "changing_bonds_ang": ["N–H 1.28", "O–H 1.23"]}, {"between": ["the products' complex", "an adduct"], "is_a_saddle": true, "energy_kJ_per_mol": 24.5, "changing_bonds_ang": ["Si–N 3.03"]}, {"between": ["the reactants' complex", "intermediate 5"], "is_a_saddle": true, "energy_kJ_per_mol": 45.4, "changing_bonds_ang": ["Si–F 2.61"]}]}, "starts_in_the_search": 9156, "doubts": ["Some of these results are doubtful; see the notes after them."], "series": ["Si–NHSiH₃, with NH₂ or F on the centre, in which what changes is the number of F groups on the centre", "Si(NH₂)₂F–NHSiH₃ with each etchant"], "structures_ang": {"the separate cluster": ["N 1.978 -0.869 -0.623", "Si 0.960 0.347 0.002", "N 0.680 -0.005 1.632", "F 1.819 1.703 -0.305", "N -0.572 0.676 -0.695", "Si -2.114 -0.007 -0.296", "H 1.685 -1.843 -0.571", "H 2.507 -0.700 -1.476", "H 1.382 -0.459 2.212", "H -0.009 0.494 2.191", "H -0.570 1.290 -1.511", "H -3.070 0.368 -1.366", "H -2.635 0.493 1.004", "H -2.042 -1.488 -0.196"], "the reactants' complex": ["N 0.019 0.684 0.080", "Si 0.054 1.643 1.582", "N 1.667 2.057 1.852", "F -0.942 2.857 1.201", "N -0.619 0.820 2.891", "Si -2.277 0.608 3.392", "F 1.365 -1.654 0.167", "F -2.314 -0.266 -0.590", "O 2.968 -0.704 2.050", "O -1.627 -0.010 -3.116", "O -0.275 -2.494 -3.162", "O 2.055 -1.145 -2.343", "O 0.687 1.327 -2.642", "O -1.059 -2.620 -0.474", "H -0.972 0.351 -0.163", "H 0.589 -0.201 0.156", "H 1.930 2.532 2.715", "H 2.248 2.377 1.075", "H 0.063 0.297 3.448", "H -3.134 1.297 2.402", "H -2.502 1.188 4.740", "H -2.621 -0.834 3.444", "H 0.363 1.174 -0.769", "H 2.403 -1.118 1.350", "H 2.647 0.218 2.084", "H -1.958 -0.077 -2.179", "H -1.212 -0.888 -3.273", "H -0.612 -2.664 -2.250", "H 0.602 -2.076 -2.992", "H 1.859 -1.341 -1.391", "H 1.705 -0.241 -2.485", "H -0.185 0.932 -2.915", "H 0.838 2.087 -3.223", "H -0.163 -2.331 -0.176", "H -1.590 -1.784 -0.485"], "saddle 1": ["N -0.419 -0.814 0.026", "Si -0.276 -0.913 -1.761", "N 1.367 -1.042 -2.165", "F -0.947 -2.348 -2.078", "N -1.260 0.242 -2.505", "Si -0.929 1.876 -3.015", "F 0.885 1.408 -0.676", "F 1.407 -1.936 1.647", "O -2.996 -0.781 1.238", "O 2.486 -3.158 -0.451", "O 0.277 -0.762 3.674", "O -1.633 1.015 2.751", "O 2.737 0.355 0.949", "O -0.452 2.821 1.009", "H 0.235 -1.417 0.591", "H -0.135 0.157 0.242", "H 1.937 -0.229 -1.927", "H 1.585 -1.357 -3.112", "H -2.230 -0.051 -2.647", "H -1.225 2.900 -1.986", "H -1.831 2.137 -4.167", "H 0.473 1.999 -3.469", "H -1.394 -0.939 0.381", "H -3.651 -0.330 0.684", "H -2.602 -0.069 1.810", "H 2.179 -2.499 -1.111", "H 2.131 -2.789 0.393", "H 0.737 -1.225 2.919", "H 0.984 -0.320 4.166", "H -0.915 0.421 3.077", "H -1.189 1.653 2.140", "H 2.306 -0.484 1.223", "H 2.087 0.775 0.334", "H 0.095 2.321 0.334", "H 0.179 3.382 1.483"], "intermediate 1": ["N -0.870 -1.078 -0.014", "Si -0.358 -0.441 -1.682", "N 1.060 -1.187 -2.327", "F -1.366 -1.634 -2.403", "N -1.348 0.819 -2.317", "Si -2.744 0.650 -3.320", "F 0.639 0.726 -0.833", "F 1.099 -1.892 1.747", "O 1.641 1.883 2.861", "O 1.911 -3.241 -0.425", "O -0.055 -0.302 3.533", "O -1.985 0.849 1.868", "O 2.618 0.122 1.046", "O -0.162 2.761 0.901", "H -1.509 -1.874 -0.094", "H -0.075 -1.389 0.592", "H 1.920 -0.645 -2.376", "H 0.956 -1.775 -3.152", "H -1.074 1.774 -2.091", "H -3.853 -0.089 -2.663", "H -2.463 -0.029 -4.612", "H -3.230 2.022 -3.625", "H -1.363 -0.353 0.549", "H 2.323 2.374 3.343", "H 2.124 1.281 2.232", "H 1.639 -2.574 -1.098", "H 1.651 -2.818 0.427", "H 0.367 -0.945 2.907", "H 0.536 0.479 3.496", "H -1.388 0.427 2.531", "H -1.455 1.612 1.541", "H 2.114 -0.680 1.351", "H 2.092 0.420 0.281", "H 0.124 2.141 0.203", "H 0.486 2.608 1.625"], "saddle 2": ["N -0.502 -0.887 1.482", "Si 0.924 -1.146 0.195", "N 2.218 -0.674 -0.955", "F -0.268 -0.776 -0.970", "N 0.769 -2.894 0.096", "Si 1.582 -4.070 1.039", "F -1.559 1.705 1.145", "F 1.997 -1.155 1.504", "O -0.321 1.323 -2.778", "O 2.179 1.889 -1.713", "O -4.664 1.696 -1.935", "O -1.885 2.198 3.688", "O 0.938 1.195 0.679", "O -2.215 2.654 -1.209", "H -0.154 -0.919 2.445", "H -1.032 -0.003 1.376", "H 3.139 -0.961 -0.621", "H 0.020 1.550 0.806", "H -4.603 0.730 -1.898", "H 1.156 -5.419 0.576", "H 3.067 -4.006 0.928", "H 1.274 -3.974 2.494", "H -0.995 2.356 4.034", "H -1.170 -1.656 1.387", "H 0.568 1.683 -2.569", "H 2.310 0.902 -1.465", "H 3.055 2.249 -1.912", "H 2.080 -1.141 -1.854", "H -0.356 0.515 -2.228", "H 0.164 -3.252 -0.641", "H -3.763 2.014 -1.667", "H 1.328 1.688 -0.070", "H -1.752 2.027 2.717", "H -1.989 2.310 -0.304", "H -1.539 2.248 -1.800"], "intermediate 2": ["N -1.085 -0.353 0.634", "Si 0.506 -0.403 -0.525", "N 1.966 -0.150 -1.569", "F -0.550 -0.192 -1.857", "N 0.388 -2.220 -0.598", "Si 1.144 -3.269 0.545", "F -1.765 2.472 0.400", "F 1.441 -0.438 0.923", "O 1.025 1.039 3.252", "O 2.066 2.430 -2.208", "O -2.346 -2.882 -0.641", "O -1.250 2.641 2.950", "O 0.447 1.524 -0.255", "O -2.834 1.449 -1.826", "H -0.862 -0.654 1.586", "H -1.535 0.570 0.712", "H 2.816 -0.493 -1.120", "H -0.430 1.989 -0.039", "H -1.364 -2.708 -0.662", "H 0.884 -4.679 0.140", "H 2.623 -3.131 0.671", "H 0.559 -3.063 1.894", "H -1.046 3.564 3.161", "H -1.797 -1.003 0.280", "H 0.231 1.602 3.107", "H 2.177 1.421 -2.041", "H 2.864 2.843 -1.844", "H 1.886 -0.665 -2.448", "H 1.160 0.567 2.408", "H 0.518 -2.551 -1.557", "H -2.653 -2.667 -1.535", "H 0.940 2.048 -0.936", "H -1.476 2.638 1.981", "H -2.541 1.904 -1.001", "H -2.108 0.817 -1.982"], "saddle 3": ["N -1.118 -0.334 0.638", "Si 0.473 -0.367 -0.502", "N 1.971 -0.116 -1.560", "F -0.552 -0.162 -1.855", "N 0.394 -2.177 -0.619", "Si 1.215 -3.247 0.460", "F -1.759 2.492 0.368", "F 1.420 -0.440 0.934", "O 0.945 0.987 3.296", "O 2.023 2.329 -2.094", "O -2.342 -2.886 -0.571", "O -1.218 2.716 2.907", "O 0.454 1.513 -0.248", "O -2.851 1.472 -1.844", "H -0.898 -0.626 1.594", "H -1.570 0.588 0.705", "H 2.820 -0.434 -1.088", "H -0.421 1.990 -0.055", "H -1.363 -2.708 -0.622", "H 0.980 -4.644 0.002", "H 2.692 -3.068 0.544", "H 0.670 -3.116 1.834", "H -0.964 3.634 3.083", "H -1.823 -0.992 0.286", "H 0.191 1.596 3.121", "H 2.117 1.149 -1.906", "H 2.828 2.737 -1.743", "H 1.907 -0.665 -2.421", "H 1.110 0.536 2.447", "H 0.456 -2.489 -1.590", "H -2.663 -2.751 -1.475", "H 1.001 2.028 -0.937", "H -1.451 2.690 1.940", "H -2.547 1.928 -1.024", "H -2.130 0.837 -2.007"], "intermediate 3": ["N 1.903 -0.014 0.165", "Si 0.487 -1.054 -0.746", "N 0.683 0.271 -2.221", "F -0.619 -1.825 -1.833", "N 0.352 -2.283 0.575", "Si -1.168 -2.794 1.221", "F -1.755 1.635 -1.766", "F 1.781 -1.900 -1.493", "O -2.841 -0.510 -2.842", "O 1.353 -1.134 3.010", "O -0.377 1.031 2.366", "O 1.138 2.841 1.000", "O -0.735 -0.077 -0.005", "O -0.462 3.824 -1.099", "H 1.695 0.989 0.264", "H 2.052 -0.357 1.119", "H 0.761 -0.220 -3.115", "H -1.188 0.574 -0.592", "H 0.574 2.319 1.622", "H -1.695 -1.848 2.236", "H -2.255 -3.000 0.225", "H -0.953 -4.100 1.907", "H 1.676 3.422 1.558", "H 2.801 -0.094 -0.318", "H -2.525 0.357 -2.480", "H 1.499 0.886 -2.159", "H 1.039 -1.632 2.212", "H -0.151 0.880 -2.276", "H -2.141 -1.120 -2.541", "H 0.989 -3.068 0.436", "H -1.231 1.227 2.779", "H 0.765 -0.350 3.011", "H -0.587 0.583 1.491", "H 0.103 3.531 -0.353", "H -0.968 3.011 -1.358"], "saddle 4": ["N 1.805 -0.025 0.325", "Si 0.571 -0.962 -0.720", "N 0.715 0.310 -2.186", "F -0.473 -1.870 -1.755", "N 0.356 -2.359 0.617", "Si -1.292 -2.619 1.284", "F -1.783 1.537 -1.759", "F 1.887 -1.838 -1.374", "O -2.742 -0.658 -2.868", "O 2.102 -1.239 2.502", "O -0.560 1.212 2.317", "O 0.773 3.381 1.338", "O -0.748 -0.121 0.014", "O -0.402 3.726 -1.205", "H 1.510 0.937 0.500", "H 1.976 -0.563 1.444", "H 0.845 -0.170 -3.081", "H -1.246 0.493 -0.581", "H 0.309 2.601 1.738", "H -1.536 -1.624 2.343", "H -2.315 -2.588 0.226", "H -1.271 -3.973 1.893", "H 1.710 3.136 1.326", "H 2.728 0.023 -0.112", "H -2.473 0.221 -2.501", "H 1.494 0.966 -2.087", "H 0.999 -2.132 1.419", "H -0.151 0.875 -2.259", "H -2.035 -1.243 -2.538", "H 0.719 -3.232 0.219", "H -1.461 1.429 2.596", "H 1.563 -0.794 3.172", "H -0.664 0.680 1.478", "H 0.020 3.571 -0.333", "H -0.931 2.911 -1.391"], "intermediate 4": ["N 1.605 -1.365 0.635", "Si 0.603 -1.558 -1.034", "N -0.946 -1.767 -0.106", "F 0.939 -3.233 -0.970", "N 0.232 0.420 -1.039", "Si -0.894 1.044 -2.288", "F -0.253 1.800 1.389", "F -0.156 -1.668 -2.573", "O -1.219 -0.507 2.293", "O -3.839 0.149 2.046", "O 3.766 0.848 -0.920", "O -2.754 2.485 0.816", "O 2.139 -1.199 -1.809", "O 2.293 1.476 1.417", "H 1.827 -0.398 0.922", "H 2.502 -1.850 0.554", "H -1.758 -1.399 -0.603", "H -0.067 0.774 -0.108", "H 3.233 0.096 -1.272", "H -2.181 0.333 -2.168", "H -0.275 0.878 -3.616", "H -1.096 2.487 -2.020", "H -1.807 2.277 1.011", "H 1.104 -1.792 1.417", "H -0.833 0.375 2.070", "H -2.897 -0.154 2.170", "H -4.214 -0.465 1.397", "H -1.149 -2.758 0.040", "H -1.103 -1.018 1.424", "H 1.140 0.875 -1.189", "H 3.296 1.109 -0.102", "H 2.066 -1.194 -2.773", "H -3.239 1.723 1.197", "H 1.311 1.668 1.468", "H 2.623 1.509 2.326"], "saddle 5": ["N 2.301 -1.272 -0.001", "Si 1.019 -1.869 -1.335", "N -0.211 -1.906 -0.054", "F 1.632 -3.418 -1.275", "N 0.059 0.631 -1.598", "Si -1.501 0.623 -2.366", "F 0.044 2.373 0.765", "F -0.128 -2.177 -2.544", "O -0.774 0.081 1.736", "O -3.432 0.518 1.238", "O 1.462 -0.299 3.282", "O -2.473 3.155 0.606", "O 2.078 -1.154 -2.450", "O 2.443 1.441 1.237", "H 2.238 -0.267 0.238", "H 3.259 -1.429 -0.325", "H -1.132 -2.176 -0.401", "H 0.095 1.171 -0.723", "H 1.310 0.053 4.172", "H -2.422 -0.269 -1.622", "H -1.343 0.147 -3.761", "H -2.146 1.966 -2.423", "H -1.512 2.913 0.645", "H 2.205 -1.774 0.887", "H -0.476 0.962 1.385", "H -2.490 0.286 1.446", "H -3.607 0.083 0.390", "H 0.033 -2.572 0.682", "H -0.542 -0.586 1.016", "H 0.810 0.974 -2.197", "H 0.594 -0.196 2.813", "H 1.704 -1.100 -3.340", "H -2.925 2.307 0.796", "H 1.565 1.863 1.038", "H 2.262 0.916 2.044"], "the products' complex": ["N 0.582 1.293 1.112", "Si -1.119 0.717 1.863", "N -0.466 -0.825 2.200", "F -0.971 1.981 2.915", "N -1.259 -2.415 -0.480", "Si -2.935 -2.339 -0.928", "F 2.293 -0.307 -0.494", "F -2.625 0.306 2.545", "O 0.478 -1.004 -2.243", "O 0.991 3.392 -1.275", "O 2.499 -1.717 1.685", "O 3.395 1.993 -0.932", "O -1.822 1.148 0.402", "O -0.803 1.434 -2.147", "H 1.034 0.629 0.456", "H 1.268 1.453 1.855", "H 0.520 -1.071 2.109", "H -2.775 0.982 0.358", "H 3.937 1.926 -1.732", "H -3.103 -3.096 -2.193", "H -3.877 -2.909 0.077", "H -3.304 -0.919 -1.137", "H 3.020 1.078 -0.790", "H 0.504 2.180 0.601", "H 1.208 -0.767 -1.611", "H -0.972 -1.476 2.793", "H 0.386 2.709 -1.647", "H -0.857 -3.353 -0.438", "H -0.154 -1.526 -1.685", "H -0.996 -1.913 0.379", "H 2.470 -1.180 0.847", "H 1.860 2.935 -1.197", "H 3.134 -1.258 2.253", "H -0.331 0.573 -2.266", "H -1.210 1.345 -1.256"], "saddle 6": ["N -0.957 2.601 -1.204", "Si 0.032 1.118 -1.363", "N 0.392 0.368 -2.902", "F 1.464 2.101 -1.485", "N 0.639 0.434 0.110", "Si 2.122 0.839 0.877", "F -1.740 1.319 2.654", "F -1.445 0.177 -1.257", "O -2.098 -2.146 -0.031", "O 1.838 -1.912 -2.142", "O -1.178 3.138 1.276", "O 0.850 -2.534 2.450", "O 0.445 -3.264 -0.153", "O -1.684 -1.366 2.578", "H -0.537 3.429 -1.628", "H -1.909 2.510 -1.564", "H -0.389 -0.020 -3.428", "H 1.016 0.872 -3.529", "H 0.061 -0.261 0.577", "H 2.220 2.260 1.303", "H 3.331 0.538 0.065", "H 2.223 0.014 2.116", "H -1.469 2.209 1.953", "H -2.030 -1.871 0.917", "H -1.908 -1.320 -0.524", "H 1.328 -1.105 -2.443", "H 1.933 -2.460 -2.936", "H -1.099 2.900 0.183", "H -1.863 3.817 1.376", "H 0.808 -2.782 1.489", "H 1.534 -1.848 2.503", "H -0.476 -2.909 -0.185", "H 0.935 -2.772 -0.854", "H -0.756 -1.692 2.615", "H -1.634 -0.382 2.589"], "intermediate 5": ["N -0.354 1.897 -1.416", "Si 0.312 0.286 -1.183", "N 0.888 -0.712 -2.502", "F -1.295 -0.391 -1.356", "N 0.457 -0.408 0.433", "Si 1.982 -0.712 1.213", "F -3.055 0.010 2.425", "F 1.913 0.996 -0.973", "O -2.799 -1.850 0.377", "O 1.111 -3.278 -1.398", "O -0.948 1.108 2.301", "O 2.149 3.357 0.533", "O -0.718 -3.746 0.686", "O -0.701 3.354 0.874", "H 0.282 2.564 -1.852", "H -1.244 1.924 -1.911", "H 0.208 -0.936 -3.227", "H 1.766 -0.434 -2.937", "H -0.211 -1.164 0.594", "H 1.712 -1.660 2.327", "H 2.555 0.523 1.798", "H 3.010 -1.330 0.338", "H -2.134 0.525 2.369", "H -2.925 -1.247 1.138", "H -2.327 -1.303 -0.285", "H 1.066 -2.364 -1.805", "H 0.945 -3.886 -2.133", "H -0.414 0.587 1.630", "H -0.989 2.017 1.900", "H 2.131 2.531 0.012", "H 1.207 3.513 0.743", "H -1.455 -3.102 0.605", "H -0.111 -3.539 -0.060", "H -0.655 2.824 0.012", "H -1.359 4.050 0.731"], "saddle 7": ["N 0.345 2.038 -1.550", "Si 0.910 0.413 -1.252", "N 1.425 -0.749 -2.449", "F -0.733 -0.168 -1.389", "N 0.965 -0.204 0.452", "Si 2.530 -0.558 1.203", "F -2.528 0.323 2.258", "F 2.528 0.996 -1.041", "O -2.355 -1.507 0.372", "O 1.467 -3.261 -1.180", "O -0.233 1.259 2.125", "O -3.388 2.318 0.782", "O -0.340 -3.363 0.968", "O -0.804 3.367 0.646", "H 1.045 2.703 -1.875", "H -0.495 2.121 -2.121", "H 0.740 -1.009 -3.157", "H 2.329 -0.587 -2.890", "H 0.348 -1.017 0.542", "H 2.234 -1.409 2.383", "H 3.155 0.696 1.673", "H 3.451 -1.297 0.313", "H -1.172 0.846 2.229", "H -2.443 -0.849 1.111", "H -1.845 -1.027 -0.310", "H 1.485 -2.375 -1.641", "H 1.229 -3.896 -1.871", "H 0.330 0.606 1.315", "H -0.396 2.142 1.670", "H -3.703 1.946 -0.054", "H -3.122 1.532 1.332", "H -1.079 -2.744 0.769", "H 0.256 -3.317 0.187", "H -0.381 2.927 -0.144", "H -1.754 3.105 0.595"], "intermediate 6": ["N -0.288 2.681 -1.297", "Si 0.454 1.122 -1.368", "N 0.971 0.142 -2.706", "F -1.100 0.361 -1.387", "N 0.742 0.329 0.299", "Si 2.286 0.678 1.173", "F -1.152 0.660 2.220", "F 2.022 1.826 -1.246", "O -2.194 -2.009 -0.566", "O 2.041 -2.320 -1.811", "O -0.978 3.221 1.496", "O -3.284 -0.701 1.618", "O 0.355 -2.638 0.339", "O -0.236 -1.754 2.998", "H 0.272 3.495 -1.541", "H -1.242 2.781 -1.636", "H 0.249 -0.226 -3.322", "H 1.759 0.484 -3.253", "H 0.642 -0.703 0.210", "H 2.371 2.123 1.441", "H 3.418 0.157 0.386", "H 2.191 -0.061 2.450", "H -0.054 0.550 0.954", "H -2.639 -1.627 0.229", "H -1.832 -1.215 -1.008", "H 1.675 -1.454 -2.142", "H 1.935 -2.936 -2.551", "H -0.716 3.085 0.556", "H -1.082 2.301 1.839", "H -3.974 -0.090 1.321", "H -2.503 -0.125 1.850", "H -0.559 -2.534 -0.018", "H 0.953 -2.655 -0.446", "H 0.065 -2.096 2.134", "H -0.568 -0.851 2.786"], "saddle 8": ["N -1.077 2.786 1.106", "Si -1.316 1.124 0.841", "N -0.044 0.129 0.321", "F -2.328 1.157 -0.439", "N 0.275 1.034 3.250", "Si 0.042 -0.478 4.084", "F 1.105 1.006 -2.170", "F -2.234 0.354 1.920", "O 1.781 -1.425 -2.894", "O 0.918 3.410 -1.063", "O -0.600 -2.600 -0.288", "O -1.293 0.608 -3.120", "O -0.965 -2.165 -3.041", "O 2.165 -2.962 -0.671", "H -0.574 3.104 1.931", "H -1.853 3.414 0.896", "H -0.057 1.854 3.763", "H 0.368 0.392 -0.590", "H 1.228 1.231 2.937", "H 1.006 -0.714 5.194", "H 0.201 -1.583 3.108", "H -1.327 -0.479 4.648", "H 2.115 -2.406 -1.492", "H 0.882 -1.774 -3.085", "H 1.601 -0.488 -2.613", "H 1.010 2.522 -1.492", "H 0.268 3.265 -0.344", "H -0.926 -2.359 -2.075", "H -0.520 -1.646 -0.033", "H 0.711 -0.043 0.981", "H -0.373 0.804 -2.791", "H -1.176 -1.202 -3.088", "H 2.507 -3.819 -0.966", "H -1.861 0.829 -2.364", "H 0.339 -2.881 -0.359"], "intermediate 7": ["N 1.821 0.168 2.125", "Si 2.025 -0.182 0.231", "N 2.370 -0.389 -1.666", "F 2.547 -1.775 0.555", "N 0.325 -0.769 0.082", "Si -0.083 -2.400 -0.305", "F 1.583 1.444 -0.093", "F 3.651 0.338 0.388", "O -3.526 -0.068 0.398", "O -0.642 2.028 2.628", "O -1.559 -0.559 2.252", "O -0.824 2.748 -0.072", "O -2.076 0.933 -1.499", "O -0.115 0.260 -3.112", "H 1.559 -0.680 2.636", "H 1.081 0.863 2.308", "H 1.523 -0.166 -2.222", "H 3.123 0.225 -1.987", "H -0.814 -0.661 1.609", "H 0.100 -3.311 0.854", "H -1.519 -2.445 -0.689", "H 0.687 -2.985 -1.441", "H 0.089 2.413 -0.145", "H 2.682 0.520 2.553", "H -3.908 -0.893 0.064", "H -1.050 1.131 2.618", "H -0.771 2.341 1.701", "H 2.648 -1.344 -1.908", "H -2.963 0.302 -0.376", "H -0.293 -0.099 -0.380", "H -2.335 -0.413 1.653", "H -2.697 1.393 -2.082", "H -1.352 2.073 -0.617", "H -0.404 -0.541 -3.572", "H -0.884 0.497 -2.490"], "saddle 9": ["N 2.043 1.220 1.524", "Si 0.730 0.539 0.565", "N -0.603 1.899 0.951", "F 1.384 -0.953 0.049", "N 0.994 1.209 -1.032", "Si 1.711 0.419 -2.378", "F -0.013 -0.293 1.842", "F -1.336 -0.307 -0.441", "O -0.795 -2.927 2.300", "O -3.062 -1.579 1.118", "O 1.683 3.815 2.457", "O -1.309 -2.466 -1.900", "O -2.089 1.293 -2.382", "O 0.485 -3.577 -0.109", "H 1.792 2.883 2.100", "H 2.910 1.326 0.997", "H -0.744 2.018 1.958", "H -1.497 1.599 0.550", "H 2.261 0.706 2.378", "H 1.773 1.407 -3.491", "H 0.960 -0.762 -2.887", "H 3.100 -0.043 -2.111", "H -0.793 -2.269 -2.696", "H -0.402 -3.310 1.482", "H -0.460 -2.010 2.284", "H -2.444 -2.166 1.597", "H -2.454 -1.056 0.537", "H -0.385 2.823 0.570", "H 1.331 4.321 1.711", "H 0.579 2.111 -1.253", "H -1.298 -1.617 -1.376", "H -3.040 1.131 -2.469", "H -1.796 0.688 -1.652", "H -0.190 -3.335 -0.787", "H 0.974 -2.738 -0.005"], "saddle 10": ["N 1.519 -1.561 2.180", "Si 1.522 -1.160 0.236", "N 1.628 -0.709 -1.550", "F 2.004 -2.801 0.000", "N -0.238 -1.642 0.141", "Si -0.767 -3.219 -0.299", "F 1.106 0.464 0.686", "F 3.180 -0.739 0.473", "O -0.528 4.263 0.718", "O 0.950 3.489 -1.575", "O -1.596 -0.922 2.534", "O -1.224 1.683 1.319", "O -2.391 0.949 -1.046", "O -0.046 1.038 -2.292", "H 1.467 -2.568 2.351", "H 0.717 -1.139 2.657", "H 0.716 0.238 -1.958", "H 2.559 -0.372 -1.805", "H -1.151 -1.276 1.719", "H -0.410 -4.218 0.742", "H -2.254 -3.201 -0.410", "H -0.260 -3.742 -1.602", "H -0.353 1.265 1.142", "H 2.367 -1.223 2.640", "H -1.337 4.753 0.505", "H 0.577 2.608 -1.832", "H 0.421 3.775 -0.799", "H 1.463 -1.527 -2.141", "H -0.838 3.361 0.985", "H -0.805 -0.912 -0.291", "H -1.635 0.035 2.340", "H -2.970 1.612 -1.450", "H -1.744 1.453 0.509", "H -0.113 0.963 -3.255", "H -1.538 0.983 -1.573"]}, "notes_on_the_results": {"doubts": ["Another path's highest level is nearly as low, and its barrier differs by over 10 kJ/mol. Which of the two is taken is uncertain."]}, "run_times": ["search by a learned potential (OrbMol-v2) plus a model of solvation (35 atoms): 826 s on 32 vCPUs (Intel Xeon).", "convergence of saddles, with the descents to their ends, by B3LYP-D4 in C-PCM water, in PySCF, 13 runs (35 atoms): 401 to 1,595 s each on 16 vCPUs (AMD EPYC, Intel Xeon).", "relaxation of the lowest candidates by B3LYP-D4 in C-PCM water, in PySCF, 10 runs (35 atoms): 57 to 732 s each on 16 vCPUs (AMD EPYC, Intel Xeon).", "vibrations by B3LYP-D4 in C-PCM water, in PySCF, 19 runs (35 atoms): 842 to 1,686 s each on 32 vCPUs (AMD EPYC, Intel Xeon).", "def2-TZVPD single points in PySCF, in four functionals in SMD water, and in ωB97M-V also in C-PCM and a vacuum, 20 runs (35 atoms): 755 to 1,389 s each on 8 vCPUs (AMD EPYC, Intel Xeon).", "search by a learned potential (OrbMol-v2) plus a model of solvation, 3 runs (14 to 21 atoms): 185 to 1,103 s each on 16 vCPUs (AMD EPYC, Intel Xeon).", "relaxation of the lowest candidates by B3LYP-D4 in C-PCM water, in PySCF, 6 runs (2 to 21 atoms): 12 to 281 s each on 4 vCPUs (AMD EPYC, Intel Xeon).", "vibrations by B3LYP-D4 in C-PCM water, in PySCF, 3 runs (14 to 21 atoms): 147 to 367 s each on 16 vCPUs (AMD EPYC, Intel Xeon).", "def2-TZVPD single points in PySCF, in four functionals in SMD water, and in ωB97M-V also in C-PCM and a vacuum, 6 runs (2 to 21 atoms): 11 to 374 s each on 4 vCPUs (AMD EPYC).", "search by a learned potential (OrbMol-v2) plus a model of solvation, 3 runs (2 to 9 atoms): 11 to 204 s each on 4 vCPUs (AMD EPYC).", "vibrations by B3LYP-D4 in C-PCM water, in PySCF, 3 runs (2 to 9 atoms): 7 to 103 s each on 4 vCPUs (AMD EPYC)."]}